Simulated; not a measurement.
{"material": "amorphous In₅Se₉₅", "nominal_atomic_percent": {"In": 5.0, "Se": 95.0}, "how_its_cells_were_made": "A learned potential (a NEP) cooled 6 melts of about 99 atoms (starting temperature 1200 K) at 0.7 K/ps, under 0.3 GPa, and another, PET-MAD, annealed them. VASP, in r²SCAN+rVV10 without spin, then relaxed each glass's atoms and volume at 0 K. The melts were cooled under a load, which was chosen to bring six trial glasses near their measured densities. So fast a quench leaves more disorder than a real glass has, and the composition may really crystallise or unmix.", "cell": "Number 4 of 6. One cell's values scatter about the glass's.", "atoms_in_the_cell": {"In": 6, "Se": 95}, "structure": {"method": "A learned potential's quench, last relaxed in r²SCAN+rVV10 by our DFT code.", "cubic_cell_side_angstrom": 14.559, "positions_angstrom": {"In": [[13.14, 7.84, 0.92], [9.32, 13.8, 1.06], [9.7, 9.76, 1.91], [12.76, 11.93, 1.79], [2.16, 8.16, 1.9], [14.37, 9.65, 4.62]], "Se": [[10.87, 13.39, 13.61], [13.85, 12.36, 4.33], [12.87, 0.35, 8.5], [8.67, 6.17, 2.05], [3.17, 13.84, 2.57], [5.5, 6.22, 2.84], [12.41, 6.47, 11.89], [11.84, 14.39, 10.59], [5.4, 3.74, 5.66], [11.82, 5.71, 0.26], [4.49, 8.3, 0.66], [7.73, 3.28, 14.52], [9.6, 1.66, 2.01], [0.82, 11.31, 1.26], [13.8, 10.06, 11.01], [6.43, 4.11, 3.6], [2.78, 3.69, 10.65], [11.35, 10.21, 8.23], [3.24, 6.05, 3.53], [6.09, 5.49, 7.05], [12.17, 2.34, 13.23], [2.02, 10.52, 3.17], [14.47, 2.79, 13.2], [11.75, 9.22, 5.29], [2.16, 14.1, 12.89], [7.6, 7.33, 10.14], [11.71, 3.83, 4.5], [10.44, 6.38, 6.99], [0.65, 3.37, 5.9], [4.25, 8.8, 8.44], [4.39, 13.94, 4.59], [10.29, 12.14, 2.92], [4.06, 7.45, 10.32], [11.38, 3.09, 11.15], [11.95, 12.62, 5.7], [3.01, 2.97, 2.6], [8.56, 12.45, 10.28], [6.72, 13.51, 1.01], [1.34, 6.67, 12.7], [9.53, 1.1, 5.64], [0.82, 8.58, 14.12], [0.7, 3.05, 2.24], [6.4, 0.06, 9.39], [4.26, 4.63, 13.98], [1.66, 7.63, 10.62], [6.53, 5.12, 13.58], [8.74, 9.74, 12.81], [6.67, 0.27, 12.56], [5.88, 10.25, 5.44], [6.35, 13.75, 7.09], [1.95, 12.58, 6.96], [10.11, 3.23, 6.29], [4.89, 11.03, 8.85], [11.78, 9.92, 0.26], [4.05, 12.87, 12.16], [10.47, 5.22, 11.46], [2.88, 12.24, 9.08], [9.56, 14.53, 9.9], [7.79, 12.71, 12.56], [6.84, 8.95, 11.59], [6.29, 10.39, 3.14], [8.09, 1.34, 3.79], [2.8, 0.1, 6.23], [9.74, 7.73, 3.5], [0.33, 4.39, 0.32], [8.32, 12.73, 6.49], [12.35, 7.0, 5.81], [14.45, 1.33, 5.15], [13.95, 3.74, 7.88], [7.16, 4.93, 10.54], [3.95, 1.17, 1.41], [4.2, 10.59, 0.39], [1.56, 7.06, 6.74], [13.03, 6.98, 9.57], [12.84, 14.01, 0.24], [3.64, 10.64, 12.63], [3.53, 2.8, 12.77], [7.66, 9.73, 0.35], [8.36, 1.97, 12.69], [5.62, 2.19, 8.9], [0.47, 13.59, 11.38], [14.51, 1.95, 9.24], [3.58, 7.33, 5.57], [13.96, 11.81, 12.56], [3.25, 2.0, 9.14], [7.91, 10.36, 6.56], [0.79, 9.25, 7.0], [6.84, 12.76, 3.22], [7.95, 4.68, 8.35], [12.81, 12.22, 7.81], [9.67, 6.73, 0.02], [11.49, 10.44, 10.58], [14.42, 7.38, 3.16], [10.87, 7.62, 8.98], [12.47, 1.83, 3.76]]}}, "density": {"method": "The volume that VASP's r²SCAN+rVV10 gave after the learned potential's quench.", "known_error": "It was about 4% under the measured density in 32 chalcogenide glasses and films.", "g_per_cm3": 4.41}, "thermal_conductivity": {"method": "Calculated by the harmonic theory of Allen and Feldman, in r²SCAN+rVV10 without spin, by our plane-wave PAW DFT code. That relaxed the cell's atoms again at its volume, to 0.003 eV/Å, and found its force constants by perturbation theory, at 300 eV and Γ. They were interpolated to 4×4×4 wavevectors. The long-ranged forces of the Born charges are left out in this cell, where the filled and empty levels at that k-point, which may be a defect's, lie within 0.5 eV, and the levels there are smeared by 0.05 eV. A mode's diffusivity sums its couplings to the others by the heat flux, and we gave that sum's delta function a Gaussian's standard deviation of 0.33 meV, which is four spacings of the lower half of the modes. The modes have Bose–Einstein statistics, and the structure is frozen at every temperature. Anharmonicity, the long free paths of sound waves, any electrons' heat and a film's interfaces are left out.", "known_error": "It usually reads low, and it failed its check on changes. For about 35 chalcogenide glasses and films at room temperature, it gave a median of about 0.75 of the measured value, and 0.6 to 1.15 for eight in ten. Most bulk selenides read about 0.7, as did Ge₂Sb₂Te₅, the best-measured film, while one laboratory's films and two Te-rich glasses mostly read high. It followed the changes among bulk Ge–Ga–Se glasses, but among like tellurides it did worse than assuming none. Other temperatures are unchecked, and many such glasses soften or crystallise below 600 K.", "at_300_k_w_per_m_k": 0.142, "along_x_y_and_z_at_300_k_w_per_m_k": [0.139, 0.128, 0.158], "by_temperature_w_per_m_k": {"100 K": 0.132, "150 K": 0.138, "200 K": 0.14, "250 K": 0.141, "300 K": 0.142, "400 K": 0.143, "500 K": 0.143, "600 K": 0.143}}, "run_times": ["r²SCAN+rVV10 relaxation, perturbation theory and Allen–Feldman sums in our DFT code (101 atoms): 1,082 s on 16 vCPUs (AMD EPYC)."]}